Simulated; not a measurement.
{"formula": "Sc6ZnIn", "space_group": "P4/mmm", "property": "magnetic ground state among collinear orders", "method": {"name": "r²SCAN", "program": "dft", "known_error": "On metals with no moment on V to Ni or in an f shell in our tests, it told rightly whether a magnet has a net moment or is an antiferromagnet in 4 of 7, gave moments to 7 of 18 that have no magnetic order, and made weak magnets' moments several times too large. Its competing phases and elements may have used any of our builds. Put on one zero, their energies agreed within 0.13 meV per atom in nine of ten, but about one magnetic run in fifty ended in another state."}, "notes": ["The moments are spins alone, and a site's is that within a sphere whose radius is about 0.4 of its atom's shortest bond.", "A label such as Sc1 counts that element's sites, in the structure's order.", "The polarisation is averaged over about 0.1 eV.", "r²SCAN can give a metal moments that are too large, or that the real one lacks, and can choose the wrong order."], "caution": "Some of these results are doubtful; see the notes after them.", "structure": {"cell": {"a": 4.471, "c": 8.875}, "sites": [["Sc", "1a", 0, 0, 0], ["Sc", "1b", 0, 0, 0.5], ["Sc", "4i", 0, 0.5, 0.2419], ["Zn", "1c", 0.5, 0.5, 0], ["In", "1d", 0.5, 0.5, 0.5]], "relaxed_in": "r²SCAN", "starting_structure": "a calculated one from the Alexandria database"}, "values": {"magnetic_order": "ferromagnetic", "kind_of_order_is_decided_in_this_method": false, "net_moment_μB_per_formula_unit": 2.95, "magnetisation_T": 0.19, "site_moments_μB": {"Sc1": 0.34, "Sc2": 0.42, "Sc3": 0.37, "Zn": -0.05, "In": -0.06}, "spin_polarisation_at_fermi_level_percent": 70, "list_of_orders": [{"order": "parallel spins", "energy_meV_per_magnetic_atom": 0}, {"order": "spins opposed in all of the Sc1–Sc2 pairs at 4.44 Å (0.6 μB on only 1/3 of the Sc)", "energy_meV_per_magnetic_atom": 5.1}, {"order": "spins opposed in none of the Sc1–Sc3 pairs at 3.10 Å and half of the Sc1–Sc2 pairs at 4.44 Å (0.4 μB on only 2/3 of the Sc)", "energy_meV_per_magnetic_atom": 9.7}]}, "ground_state": {"method": "r²SCAN", "program": "dft", "energy_above_hull_meV_per_atom": 69}, "notes_on_the_results": {"notes": ["By their coarse meshes of k-points, the list's energies can be several meV off.", "The magnetic order is undecided, since the lowest states are too close to rank with confidence. One of them has a net moment of 0.1 μB per formula unit, and the values are for another.", "This is the lowest state found from 16 collinear starts. The list's distances and energies, per Sc, are from rougher runs with fewer k-points, on the structure relaxed from parallel spins. With the two compared states relaxed and with the full k-points, the best other state (spins opposed in half of the Sc1–Sc3 pairs at 3.10 Å and all of Sc1–Sc2 at 4.44 Å) lies 2.3 meV per Sc higher. The list leaves out the state without moments, which lies at +36."]}}